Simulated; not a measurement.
{"formula": "Cs2NpBr2Cl4", "space_group": "I4/mmm", "property": "magnetic ground state among collinear orders", "method": {"name": "r²SCAN+rVV10", "program": "dft", "known_error": "On compounds of Ce, Yb and the actinides in our tests, it told rightly whether a magnet has a net moment or is an antiferromagnet in 29 of 41, and gave moments to 30 of 43 that have no magnetic order."}, "notes": ["The moments are spins alone, and a site's is that within a sphere whose radius is about 0.4 of its atom's shortest bond.", "The values with spin–orbit coupling rest on a further run, with no atom moved and the spins started along c. All the others leave it out. A small change in an actinide's spin doesn't show that the coupling matters little.", "A partly filled 5f shell has several states in r²SCAN, and a calculation can end in one that is up to 0.1 eV per atom above the lowest, with another gap and another ranking of the magnetic orders.", "The moments on neptunium are the spins alone, without the orbital moment, which opposes the spin and is usually as large or larger. The real moments on neptunium, and their order, may be quite different, or they may vanish.", "r²SCAN puts the filled 5f levels of neptunium too high and the empty ones too low, so the real gap may be much wider than r²SCAN's, as it was by 1.5 to 2 eV in our tests of three dioxides.", "With spin–orbit coupling a gap in r²SCAN+rVV10 is usually too narrow, so it needn't be nearer the real one than the gap without."], "caution": "Some of these results are doubtful; see the notes after them.", "values": {"magnetic_order": "ferromagnetic", "kind_of_order_is_decided_in_this_method": false, "net_moment_μB_per_formula_unit": 3.0, "magnetisation_T": 0.12, "site_moments_μB": {"Np": 2.87}, "with_spin_orbit": {"sizes_of_spin_moments_μB": {"Np": 2.73}, "net_spin_moment_μB_per_formula_unit": 2.88}, "without_it_on_the_same_k_points": {"sizes_of_spin_moments_μB": {"Np": 2.87}, "net_spin_moment_μB_per_formula_unit": 3.0}}, "structure": {"cell": {"a": 7.565, "c": 10.606}, "sites": [["Cs", "4d", 0, 0.5, 0.25], ["Np", "2a", 0, 0, 0], ["Br", "4e", 0, 0, 0.2603], ["Cl", "8h", 0.243, 0.243, 0]], "relaxed_in": "r²SCAN+rVV10", "starting_structure": "a calculated one from the Alexandria database"}, "ground_state": {"method": "r²SCAN+rVV10", "program": "dft", "energy_above_hull_meV_per_atom": 6}, "notes_on_the_results": {"notes": ["By their coarse meshes of k-points, the list's energies can be several meV off.", "The magnetic order is undecided, since the lowest states are too close to rank with confidence. One of them has opposed spins and no net moment, and the values are for another.", "No state is clearly lower than this one, of those found from five collinear starts. The list's distances and energies, per Np, are from rougher runs with fewer k-points, on the structure relaxed from parallel spins. With the full k-points, and relaxed only where that promised a gain, the best other state (spins opposed in half of the pairs at 7.53 Å) lies 0.2 meV per Np lower. That is so slight that parallel spins are shown by convention. The list leaves out the state without moments, which lies at +2480."]}}